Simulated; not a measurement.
{"formula": "Gd5Sn3O", "space_group": "P6_3/mcm", "property": "Mössbauer parameters", "of": {"nucleus": "119Sn"}, "method": {"name": "r²SCAN", "program": "dft", "known_error": "In our tests its isomer shifts missed 27 measured ones by 0.12 mm/s on average, and its splittings were typically a quarter off, and too large for tin(II)."}, "notes": ["The parameters are for atoms at rest. Velocities are for the γ ray of 23.87 keV. The splitting has the sign of eQVzz, for the excited level's tabulated quadrupole moment Q of −132 mb (Stone, IAEA, INDC(NDS)-0833, 2021).", "The hyperfine field rests on the calculated magnetic order, leaves out its orbital and dipolar parts, and isn't given as a value. At Sb in Pd₂MnSb it was 15% too large (Phys. Rev. C 13, OSTI 7362589).", "The isomer shift is against CaSnO₃ or SnO₂, from the density at the nucleus by a straight line that is fitted to the measured shifts of 27 sites. How well it ranks similar crystals hasn't been tested.", "Spin–orbit coupling is left out, which can move the gradients at and beside Gd and Sn. In our tests it moved some heavy elements' by next to nothing, and Bi's in Bi₂Se₃ by over half.", "The gradients are those of the magnetic state, whose order, uneven filling of the orbitals or slight distortion can give a site a gradient or an asymmetry that the structure's symmetry forbids.", "A range runs over a site's atoms, which the magnetic state makes differ.", "The remaining notes are on the crystal's structure and ground state.", "r²SCAN can choose the wrong magnetic order in a metal."], "caution": "The crystal's structure or ground state is in some doubt; see the notes after the results.", "structure": {"cell": {"a": 9.02, "c": 6.412}, "sites": [["Gd", "4d", "1/3", "2/3", 0], ["Gd", "6g", 0.2238, 0, 0.25], ["Sn", "6g", 0.6018, 0, 0.25], ["O", "2b", 0, 0, 0]], "relaxed_in": "r²SCAN", "starting_structure": "a guess, made by putting other elements into a known structure and scaling its cell"}, "values": {"sites": {"Sn": {"isomer_shift_mm_per_s": {"from": 1.82, "to": 1.85}, "quadrupole_splitting_mm_per_s": {"from": -1.17, "to": -0.93}, "Vzz_1e21_V_per_m2": {"from": 10.9, "to": 13.9}, "asymmetry": {"from": 0.28, "to": 0.44}, "Vzz_axis": "along c", "contact_hyperfine_field_T": null}}}, "ground_state": {"method": "r²SCAN", "program": "dft", "energy_above_hull_meV_per_atom": 47, "magnetic_order": "antiferromagnetic", "kind_of_order_is_decided_in_this_method": false}, "notes_on_the_results": {"notes": ["At Sn the calculation gives a contact hyperfine field of size 7.0 to 40.9 T.", "By Löwdin's projections, Sn's valence shell holds 1.35 s and 3.17 p electrons, of which the p orbital along the axis of Vzz holds 0.97 electrons, and the two across it 1.10 each on average. These counts move charge from anions to cations, so they compare only between sites with like neighbours, and to about 0.03 electron. In our tests an imbalance of under 0.2 electron followed the gradient poorly. In a few test crystals an s electron was worth about +3.6 mm/s of shift, and a p electron −0.4.", "The remaining notes are on the crystal's structure and ground state.", "The crystal lies 47 meV per atom above another structure of this formula, one built by analogy with a form of Ce₅Pb₃O, in space group I4/mcm.", "The magnetic order is undecided, since the lowest states are too close to rank with confidence.", "In its magnetic order, a distortion strains the crystal by up to 0.3% and shifts atoms by up to 0.03 Å, which is averaged out in the structure that is given."]}, "run_times": {"this_property": ["r²SCAN single point with electric field gradients, 2 runs (36 atoms, spin-polarised): 4.0 min (60 k-points) and 7.9 min (120 k-points) on 16 vCPUs (AMD EPYC).", "r²SCAN single point (36 atoms, 144 k-points, spin-polarised): 15 min on 16 vCPUs (AMD EPYC).", "Together these used 7.1 vCPU-hours."]}}